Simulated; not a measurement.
{"formula": "La2FeO5", "space_group": "Pnma", "property": "lattice thermal conductivity", "of": {"temperature_K": 300}, "method": {"name": "harmonic phonons by finite displacements in r²SCAN+U", "program": "Our DFT code for the forces and phonopy 4.13 for the interpolation, with our own scripts for the force constants and sums", "known_error": "In our tests of r²SCAN, 11 of 136 crystals with a measured structure had an imaginary mode, and in 7 crystals whose lowest mode was at 20i to 73i cm⁻¹, VASP's lay within 9 cm⁻¹ of it."}, "notes": ["The electrons are smeared by 0.15 eV, which weakens any anomaly that comes from the Fermi surface.", "r²SCAN can invent an imaginary mode in a magnetic metal: in our test it gave a stable ferromagnet (hcp Co) a large one, in two programs.", "The k-points can move a metal's low modes far: in our tests a denser mesh raised one by half in one metal, and made a large imaginary one real in another.", "The remaining notes are on the crystal's structure and ground state.", "r²SCAN+U can choose the wrong magnetic order, or give one to a crystal that really has none."], "caution": "Some of these results are doubtful; see the notes after them.", "values": {"conductivity_W_per_m_K": null}, "structure": {"cell": {"a": 10.971, "b": 3.94, "c": 11.225}, "sites": [["La", "4c", 0.0762, 0.25, 0.2113], ["La", "4c", 0.1372, 0.25, 0.5644], ["Fe", "4c", 0.2121, 0.25, 0.8651], ["O", "4c", 0.0549, 0.25, 0.8077], ["O", "4c", 0.2106, 0.25, 0.0251], ["O", "4c", 0.245, 0.25, 0.3694], ["O", "4c", 0.2932, 0.25, 0.7235], ["O", "4c", 0.4817, 0.25, 0.0979]], "relaxed_in": "r²SCAN+U (U = 2.5 eV on Fe)", "starting_structure": "a calculated one from the Alexandria database"}, "ground_state": {"method": "r²SCAN+U", "program": "our DFT code", "energy_above_hull_meV_per_atom": 82, "magnetic_order": "ferromagnetic", "kind_of_order_is_decided_in_this_method": false}, "notes_on_the_results": {"notes": ["No conductivity was calculated, since the Boltzmann equation needs every phonon to be real.", "The imaginary modes weren't calculated again with more k-points, although too few can make one where the bands are steep.", "There are imaginary modes at 4 of the 8 wavevectors that were calculated. The lowest calculated mode is 70i cm⁻¹ at Γ. It has 87% of its kinetic energy on Fe and 11% on O, and moves the atoms mostly along b. Fe moves furthest. So the crystal, as calculated, would distort at 0 K, unless zero-point motion prevents it. Heat can make such a structure stable, which harmonic phonons can't show.", "The remaining notes are on the crystal's structure and ground state.", "The magnetic order is undecided, since the lowest states are too close to rank with confidence.", "The ground state's Fermi level lies about 1.7 eV below a gap of about 0.6 eV, with 4 holes between them for every 32 atoms.", "The crystal comes out as a metal with its U, which suits insulators: a U favours moments, and an order of charges or orbitals that would open a gap can be missed."]}, "run_times": {"this_property": ["Our DFT code, r²SCAN+U single point, 129 runs (spin-polarised): from 27 s (32 atoms, 96 k-points) to 10 min (64 atoms, 48 k-points) on 16 vCPUs, summing to 7.2 h.", "phonopy, phonon spectrum and thermal properties from given force constants (32 atoms): 3 s on 4 vCPUs (Intel Xeon).", "phonopy, phonon density of states from given force constants (32 atoms): 2 s on 4 vCPUs (Intel Xeon).", "Together these used 116 vCPU-hours."]}}